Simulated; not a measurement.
{"formula": "Zr7O8N4", "space_group": "P1", "property": "orbital make-up of the electronic states", "method": {"name": "r²SCAN, with Löwdin's projections of the states", "program": "our DFT code", "known_error": "In our tests on 61 crystals, our DFT code and VASP agreed within 0.05 eV on a centre and 1 point on a share nine times in ten, but another choice of orbitals often changes a share by 10 to 60% of itself, and typically moves a centre by 0.1 eV, or by 0.3 for an early metal's d and 0.7 for a metal's p."}, "notes": ["Our DFT code projects the states on free atoms' orbitals, made orthogonal by Löwdin's method, and our own script averages over energy, so counts and shares are approximate.", "A shell's centre is the mean energy of the middle 80% of its filled states, over all its element's atoms, and its marks are the means around their 10% and 90% points. Its count includes its share of the bonds, so a formally empty shell has one too.", "What a shell has below the lowest energy that is counted, as in the 2s bands of N, O and F, is left out, so its count can be short.", "Energies are from the valence-band top, and states are counted down to −12 eV. A shell may have gaps between its marks, so its centre is a mean and needn't be a level. Weight in a distant band can pull a mark far out, and the centre too.", "The shares of the highest filled and the lowest empty state are means over any states that are degenerate with them. Those within 0.3 eV can differ, since a flatter band nearby can outweigh that state.", "The rest of the states lies in shells that aren't named, such as most elements' outer s, or in no orbital, as between the atoms. Most metals' empty p shells aren't projected on, so their neighbours' counts and shares take in part of that weight.", "The remaining notes are on the crystal's structure and ground state.", "The gap in r²SCAN is typically 20 to 30% too narrow, by our tests."], "structure": {"cell": {"a": 6.204, "b": 6.232, "c": 6.304, "alpha": 99.74, "beta": 99.26, "gamma": 99.22}, "sites": [["Zr", "1a", 0, 0, 0], ["Zr", "1a", 0.091, 0.5736, 0.2775], ["Zr", "1a", 0.3048, 0.1652, 0.5509], ["Zr", "1a", 0.3957, 0.7406, 0.7914], ["Zr", "1a", 0.5471, 0.2563, 0.1104], ["Zr", "1a", 0.6861, 0.8813, 0.4191], ["Zr", "1a", 0.8252, 0.4716, 0.7252], ["O", "1a", 0.0135, 0.968, 0.3309], ["O", "1a", 0.1145, 0.4537, 0.5891], ["O", "1a", 0.1179, 0.6809, 0.9884], ["O", "1a", 0.2639, 0.3109, 0.2318], ["O", "1a", 0.508, 0.4422, 0.8396], ["O", "1a", 0.6034, 0.9328, 0.0881], ["O", "1a", 0.7589, 0.5643, 0.2906], ["O", "1a", 0.8632, 0.285, 0.9813], ["N", "1a", 0.2701, 0.0511, 0.8425], ["N", "1a", 0.362, 0.8028, 0.4707], ["N", "1a", 0.628, 0.211, 0.4779], ["N", "1a", 0.766, 0.795, 0.7305]], "relaxed_in": "r²SCAN", "starting_structure": "a calculated one from the Materials Project"}, "values": {"filled_shells": {"Zr 4d": {"electrons_per_atom": 1.8, "centre_eV": -3.31, "lower_mark_eV": -4.9, "upper_mark_eV": -1.0}, "O 2p": {"electrons_per_atom": 4.9, "centre_eV": -3.25, "lower_mark_eV": -4.8, "upper_mark_eV": -1.2}, "N 2p": {"electrons_per_atom": 4.2, "centre_eV": -1.59, "lower_mark_eV": -3.8, "upper_mark_eV": -0.4}}, "shares_within_0.3_eV_of_the_valence_band_top_percent": {"N 2p": 61, "O 2p": 25, "Zr 4d": 10, "the rest": 4}, "shares_within_0.3_eV_of_the_conduction_band_bottom_percent": {"Zr 4d": 85, "O 2p": 7, "N 2p": 4, "the rest": 4}, "shares_of_the_highest_filled_state_percent": {"N 2p": 65, "O 2p": 22, "Zr 4d": 9, "the rest": 4}, "shares_of_the_lowest_empty_state_percent": {"Zr 4d": 86, "O 2p": 6, "N 2p": 5, "the rest": 3}}, "ground_state": {"method": "r²SCAN", "program": "our DFT code", "energy_above_hull_meV_per_atom": 15, "magnetic_order": "none"}, "run_times": {"this_property": ["Our DFT code, r²SCAN single point with density of states (19 atoms, 4×4×4 k-mesh, 9×9×9 k-mesh for the density of states): 71 s on 16 vCPUs (AMD EPYC)."]}}